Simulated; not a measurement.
{"formula": "FeRuSi2", "space_group": "Pmma", "property": "Mössbauer parameters", "of": {"nucleus": "99Ru"}, "method": {"name": "r²SCAN", "program": "dft", "known_error": "In our tests its isomer shifts missed 11 measured ones by 0.06 mm/s on average, of a range of 1.9."}, "notes": ["The parameters are for atoms at rest. Velocities are for the γ ray of 89.4 keV. The coupling is eQVzz, for the excited level's tabulated quadrupole moment Q of +231 mb (Stone, IAEA, INDC(NDS)-0833, 2021).", "The isomer shift is against Ru metal, from the density at the nucleus by a straight line that is fitted to the measured shifts of 11 sites. Four of those are complex ions, which we calculated in salts of our own choice. We haven't compared this nucleus's calculated couplings with measured ones.", "The remaining notes are on the crystal's structure and ground state.", "r²SCAN puts the magnetic metals Cr, Fe and Co too low in energy beside many of their compounds, so one that has been made can seem unstable, most of all where that element is among its competing phases."], "structure": {"cell": {"a": 4.009, "b": 2.84, "c": 7.973}, "sites": [["Fe", "2e", 0.25, 0, 0.1192], ["Ru", "2e", 0.25, 0, 0.6309], ["Si", "2f", 0.25, 0.5, 0.3619], ["Si", "2f", 0.25, 0.5, 0.8857]], "relaxed_in": "r²SCAN", "starting_structure": "a calculated one from the Alexandria database"}, "values": {"sites": {"Ru": {"isomer_shift_mm_per_s": -0.39, "quadrupole_coupling_mm_per_s": -0.14, "Vzz_1e21_V_per_m2": -1.82, "asymmetry": 0.31, "Vzz_axis": "along b"}}}, "ground_state": {"method": "r²SCAN", "program": "dft", "energy_above_hull_meV_per_atom": 62, "magnetic_order": "none"}, "notes_on_the_results": {"notes": ["By Löwdin's projections, Ru's d orbitals hold 7.62 electrons, and dxy + dx²−y² − (dxz + dyz)/2 − dz² is −0.01, with z along the axis of Vzz. These counts move charge from anions to cations, so they compare only between sites with like neighbours, and to about 0.03 electron. A positive imbalance makes Vzz more positive, but uneven p orbitals, which aren't counted, often outweigh it."]}, "run_times": {"this_property": ["r²SCAN single point with electric field gradients, 2 runs (8 atoms): 14 s (2,016 k-points) and 28 s (4,352 k-points) on 16 vCPUs (Intel Xeon).", "r²SCAN single point (8 atoms, 936 k-points): 31 s on 4 vCPUs (Intel Xeon).", "Together these used 13 vCPU-minutes."]}}